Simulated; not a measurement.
{"series": "Core levels after adsorption of compounds of Al on α-cristobalite SiO₂(101) with 4.9 F per nm²", "what_changes": "the ligands", "about": "These values are gathered from the members' own records, and the series may have further members that aren't given here. A pair of members is compared in the methods that have both. The methods disagree on it if two put it in opposite orders, each by more than any stated margin, and it's otherwise too close to tell if one is within that margin. Signs are counted likewise. A percentage is null where the mean size is within the margin. Agreement between methods doesn't show that they're right.", "quantities": [{"quantity": "Al 2p3/2 binding energy from the clean face's vacuum level, in eV", "methods_and_checks": ["Plane-wave PAW DFT in VASP 6.6.1, as the difference of total energies with and without a core hole, corrected on a surface for the hole's periodic images. Each functional takes the same structure, which r²SCAN+rVV10 in our DFT code relaxed, mostly from a learned potential's proposal. Each element's binding energies are tied to one measured line, so the functionals' agreement on their size shows little, and it's their changes between members that test them. The runs have a frozen core, and on our test molecules r²SCAN's 2p shifts of Al, Si, P and S were on average 6 to 7% larger than all-electron PySCF's, by up to 0.6 eV, and some metals' were off by as large a share or more. A small shift whose initial- and final-state parts nearly cancel can be off by a larger one. A member with unlike atoms of an element gives the sort that its note names. Unless the quantity names an element, that atom can be of another element from one member to the next, as the one that binds comes first. Outside metals each face has its own zero, its vacuum level, so a change of binding energy between faces includes that of their potentials, and spectra wouldn't show it as it stands. Members can differ in their site and coverage, and their own records have the known errors."], "members": [{"member": "AlCl3", "note": "2p3/2 of Al in AlCl3, bonded to 3 Cl, and to F of the surface; its sort is unchecked against measurements", "r²SCAN": 81.56, "HSE06": 81.54, "PBEsol": 81.26}, {"member": "AlMe2Cl", "note": "2p3/2 of Al in AlMe2Cl, bonded to 2 C and Cl, and to F of the surface; its sort is unchecked against measurements", "r²SCAN": 79.68, "HSE06": 79.65, "PBEsol": 79.53}, {"member": "AlMe2(OiPr)", "note": "2p3/2 of Al in AlMe2(OiPr), bonded to O and 2 C, and to O of the surface; its sort is unchecked against measurements", "r²SCAN": 80.0, "HSE06": 79.97, "PBEsol": 79.85}], "agreement": {"margin": 0.1, "all methods": {"on_each_member's_sign": {"agree": 3, "disagree": 0}, "on_each_pair's_order": {"agree": 3, "disagree": 0}}, "HSE06 against r²SCAN": {"on_each_member's_sign": {"agree": 3, "disagree": 0}, "on_each_pair's_order": {"agree": 3, "disagree": 0}, "mean_difference": -0.0267, "mean_absolute_difference_as_percent_of_the_mean_size": 0.0, "mean_absolute_difference_in_changes_between_members_as_percent_of_their_mean_size": 0.5}, "PBEsol against r²SCAN": {"on_each_member's_sign": {"agree": 3, "disagree": 0}, "on_each_pair's_order": {"agree": 3, "disagree": 0}, "mean_difference": -0.2, "mean_absolute_difference_as_percent_of_the_mean_size": 0.2, "mean_absolute_difference_in_changes_between_members_as_percent_of_their_mean_size": 8.0}}}, {"quantity": "shift of the named atom's line from the free molecule's, in eV", "methods_and_checks": ["Plane-wave PAW DFT in VASP 6.6.1, as the difference of total energies with and without a core hole, corrected on a surface for the hole's periodic images. Each functional takes the same structure, which r²SCAN+rVV10 in our DFT code relaxed, mostly from a learned potential's proposal. Each element's binding energies are tied to one measured line, so the functionals' agreement on their size shows little, and it's their changes between members that test them. The runs have a frozen core, and on our test molecules r²SCAN's 2p shifts of Al, Si, P and S were on average 6 to 7% larger than all-electron PySCF's, by up to 0.6 eV, and some metals' were off by as large a share or more. A small shift whose initial- and final-state parts nearly cancel can be off by a larger one. A member with unlike atoms of an element gives the sort that its note names. Unless the quantity names an element, that atom can be of another element from one member to the next, as the one that binds comes first. Outside metals each face has its own zero, its vacuum level, so a change of binding energy between faces includes that of their potentials, and spectra wouldn't show it as it stands. Members can differ in their site and coverage, and their own records have the known errors."], "members": [{"member": "AlCl3", "note": "2p3/2 of Al in AlCl3, bonded to 3 Cl, and to F of the surface; counted from free AlCl3's Al bonded to 3 Cl; its sort is unchecked against measurements", "r²SCAN": -1.08, "HSE06": -1.1, "PBEsol": -1.15}, {"member": "AlMe2Cl", "note": "2p3/2 of Al in AlMe2Cl, bonded to 2 C and Cl, and to F of the surface; counted from free AlMe2Cl's Al bonded to 2 C and Cl; its sort is unchecked against measurements", "r²SCAN": -0.77, "HSE06": -0.78, "PBEsol": -0.83}, {"member": "AlMe2(OiPr)", "note": "2p3/2 of Al in AlMe2(OiPr), bonded to O and 2 C, and to O of the surface; counted from free AlMe2(OiPr)'s Al bonded to O and 2 C; its sort is unchecked against measurements", "r²SCAN": 0.57, "HSE06": 0.54, "PBEsol": 0.47}], "agreement": {"margin": 0.1, "all methods": {"on_each_member's_sign": {"agree": 3, "disagree": 0}, "on_each_pair's_order": {"agree": 3, "disagree": 0}}, "HSE06 against r²SCAN": {"on_each_member's_sign": {"agree": 3, "disagree": 0}, "on_each_pair's_order": {"agree": 3, "disagree": 0}, "mean_difference": -0.02, "mean_absolute_difference_as_percent_of_the_mean_size": 2.5, "mean_absolute_difference_in_changes_between_members_as_percent_of_their_mean_size": 1.2}, "PBEsol against r²SCAN": {"on_each_member's_sign": {"agree": 3, "disagree": 0}, "on_each_pair's_order": {"agree": 3, "disagree": 0}, "mean_difference": -0.0767, "mean_absolute_difference_as_percent_of_the_mean_size": 9.5, "mean_absolute_difference_in_changes_between_members_as_percent_of_their_mean_size": 2.4}}}, {"quantity": "Cl 2p3/2 binding energy from the clean face's vacuum level, in eV", "methods_and_checks": ["Plane-wave PAW DFT in VASP 6.6.1, as the difference of total energies with and without a core hole, corrected on a surface for the hole's periodic images. Each functional takes the same structure, which r²SCAN+rVV10 in our DFT code relaxed, mostly from a learned potential's proposal. Each element's binding energies are tied to one measured line, so the functionals' agreement on their size shows little, and it's their changes between members that test them. The runs have a frozen core, and on our test molecules r²SCAN's 2p shifts of Al, Si, P and S were on average 6 to 7% larger than all-electron PySCF's, by up to 0.6 eV, and some metals' were off by as large a share or more. A small shift whose initial- and final-state parts nearly cancel can be off by a larger one. A member with unlike atoms of an element gives the sort that its note names. Unless the quantity names an element, that atom can be of another element from one member to the next, as the one that binds comes first. Outside metals each face has its own zero, its vacuum level, so a change of binding energy between faces includes that of their potentials, and spectra wouldn't show it as it stands. Members can differ in their site and coverage, and their own records have the known errors."], "members": [{"member": "AlCl3", "note": "2p3/2 of Cl in AlCl3, bonded to Al; its sort is unchecked against measurements", "r²SCAN": 205.14, "HSE06": 205.13, "PBEsol": 205.12}, {"member": "AlMe2Cl", "note": "2p3/2 of Cl in AlMe2Cl, bonded to Al; its sort is unchecked against measurements", "r²SCAN": 204.6, "HSE06": 204.57, "PBEsol": 204.56}], "agreement": {"margin": 0.1, "all methods": {"on_each_member's_sign": {"agree": 2, "disagree": 0}, "on_each_pair's_order": {"agree": 1, "disagree": 0}}, "HSE06 against r²SCAN": {"on_each_member's_sign": {"agree": 2, "disagree": 0}, "on_each_pair's_order": {"agree": 1, "disagree": 0}, "mean_difference": -0.02, "mean_absolute_difference_as_percent_of_the_mean_size": 0.0, "mean_absolute_difference_in_changes_between_members_as_percent_of_their_mean_size": 3.7}, "PBEsol against r²SCAN": {"on_each_member's_sign": {"agree": 2, "disagree": 0}, "on_each_pair's_order": {"agree": 1, "disagree": 0}, "mean_difference": -0.03, "mean_absolute_difference_as_percent_of_the_mean_size": 0.0, "mean_absolute_difference_in_changes_between_members_as_percent_of_their_mean_size": 3.7}}}, {"quantity": "C 1s binding energy from the clean face's vacuum level, in eV", "methods_and_checks": ["Plane-wave PAW DFT in VASP 6.6.1, as the difference of total energies with and without a core hole, corrected on a surface for the hole's periodic images. Each functional takes the same structure, which r²SCAN+rVV10 in our DFT code relaxed, mostly from a learned potential's proposal. Each element's binding energies are tied to one measured line, so the functionals' agreement on their size shows little, and it's their changes between members that test them. The runs have a frozen core, and on our test molecules r²SCAN's 2p shifts of Al, Si, P and S were on average 6 to 7% larger than all-electron PySCF's, by up to 0.6 eV, and some metals' were off by as large a share or more. A small shift whose initial- and final-state parts nearly cancel can be off by a larger one. A member with unlike atoms of an element gives the sort that its note names. Unless the quantity names an element, that atom can be of another element from one member to the next, as the one that binds comes first. Outside metals each face has its own zero, its vacuum level, so a change of binding energy between faces includes that of their potentials, and spectra wouldn't show it as it stands. Members can differ in their site and coverage, and their own records have the known errors."], "members": [{"member": "AlMe2Cl", "note": "1s of C in AlMe2Cl, bonded to 3 H and Al; its sort is unchecked against measurements", "r²SCAN": 289.09, "HSE06": 289.13, "PBEsol": 289.16}, {"member": "AlMe2(OiPr)", "note": "1s of C in AlMe2(OiPr), bonded to 3 H and Al; its sort is unchecked against measurements", "r²SCAN": 289.59, "HSE06": 289.63, "PBEsol": 289.61}], "agreement": {"margin": 0.1, "all methods": {"on_each_member's_sign": {"agree": 2, "disagree": 0}, "on_each_pair's_order": {"agree": 1, "disagree": 0}}, "HSE06 against r²SCAN": {"on_each_member's_sign": {"agree": 2, "disagree": 0}, "on_each_pair's_order": {"agree": 1, "disagree": 0}, "mean_difference": 0.04, "mean_absolute_difference_as_percent_of_the_mean_size": 0.0, "mean_absolute_difference_in_changes_between_members_as_percent_of_their_mean_size": 0.0}, "PBEsol against r²SCAN": {"on_each_member's_sign": {"agree": 2, "disagree": 0}, "on_each_pair's_order": {"agree": 1, "disagree": 0}, "mean_difference": 0.045, "mean_absolute_difference_as_percent_of_the_mean_size": 0.0, "mean_absolute_difference_in_changes_between_members_as_percent_of_their_mean_size": 10.0}}}]}